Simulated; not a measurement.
{"material": "amorphous SiO₂/largely crystalline HfO₂ with an oxide layer of 50% Ce and 50% Mg", "family": "dipole layers between amorphous silica and largely crystalline hafnia", "design": {"dopant": "Ce", "codopant": "Mg", "share": 50}, "added_cations_1e14_per_cm2": {"Ce": 3.63, "Mg": 3.63}, "method": "Learned potentials made this structure. NEP89 quenched the two films, and PET-MAD relaxed them, and then, with every mass set to 25 u, melted the middle of the stack at 5000 K, held it at 3200 K for 4.5 ps, cooled it to 1400 K in 9 ps and then to 100 K, and relaxed it. r²SCAN at 500 eV (PAW, Γ point, dipole correction) then relaxed it for up to 12 steps, towards 0.12 eV/Å. Atoms tagged 0 stayed where the potentials put them, and those tagged 2 moved as one body. The undoped stacks' and crystalline oxides' values were calculated beforehand in the DFT code, with the same PAW files. A threshold shift is the vacuum step of a blank, which is the same stack with a layer of HfO₂, less this stack's.", "check_against_measurements": "This method missed its check: for six elements, differences between mean shifts were 0.32 V off, where 0.25 was allowed and predicting no change gives 0.44. That supports a large change's direction, and not its size. The other quantities are unchecked. No measured shift was compared for Ce.", "limits": "There is no silicon channel, gate metal or fixed charge, and the layer was put at the interface by hand. The potentials have no explicit long-range electrostatics. PET-MAD's energies favour large dipoles more than r²SCAN's do, so it probably exaggerates differences between layers. The slab's free faces can set its gap. The melt's height is fixed by an assumed volume for each oxide, which the added thickness mostly repeats.", "note": "This is one small glass. Its step scatters from glass to glass by 0.6 to 1.2 V, depending on the layer, so only the mean of many is a prediction. A state's shares are as the DFT code divides it among the atoms, and another division would give other shares.", "zero_of_the_shifts": "The blank only adds HfO₂ to HfO₂, which should shift nothing, yet its vacuum step lies 0.26 ± 0.05 V from that of the stack with no layer, for an unknown cause. So the zero of these shifts is unsure by about that much, and those from the blank were mostly more negative than the measured ones.", "threshold_shift_of_all_cells_V": {"mean": -0.422, "standard_error": 0.064, "cells": 125, "mean_from_the_stack_with_no_layer": -0.147}, "r2SCAN": {"vacuum_step_hafnia_less_silica_eV": -2.627, "slab_gap_eV": 0.221, "highest_filled_state_shares": {"O": 0.94, "Si": 0.04, "Hf": 0.0, "Mg": 0.02, "Ce": 0.0}, "lowest_empty_state_shares": {"O": 0.04, "Si": 0.0, "Hf": 0.0, "Mg": 0.0, "Ce": 0.96}, "threshold_shift_V": 1.398, "largest_force_left_eV_per_angstrom": 0.082, "dopants": {"Ce": {"effective_coordination_number": 5.12, "oxygen_bond_angstrom": 2.236, "share_of_its_oxygens_on_Si": 0.29, "share_of_its_oxygens_on_Hf": 0.82}, "Mg": {"effective_coordination_number": 4.29, "oxygen_bond_angstrom": 2.006, "share_of_its_oxygens_on_Si": 0.44, "share_of_its_oxygens_on_Hf": 0.69}}, "Si_O_Si_bridges": 41, "oxygens_on_one_Si": 14, "O_O_bonds": 0}, "structure_from_the_learned_potentials": {"cell_angstrom": [10.5, 10.5, 29.0], "elements": "O Si O O Si Si O O O O O Si O Si O Si O O Si O O O O Si Si O Si O Si O Si O O O Si Si O O Si O O O Si O Si O Si Si Si O O O Si Si O O O Si O O O O O O O Si O O O O O O O O O Hf Hf O O O O O O O O Hf O O O O O O O Hf O O O O O O Hf Hf O O O O Hf O Hf Hf O O O Hf Hf O O O O Hf O O O Hf O Hf O O O Hf Hf Hf O Hf O Hf O Hf Hf Hf Hf O O Hf O Mg O O Mg O Ce O Mg Mg O O O O O O Ce O Ce Ce", "tags": "10000011001001100010110110111100101010111001000100110000111000100000101021221112222212211222121221111221111112211112122111212222222222111122111111111111111111111111", "positions_angstrom": [[8.428, 9.322, 9.796], [5.124, 1.172, 6.332], [5.323, 3.706, 8.67], [8.865, 1.651, 6.035], [7.66, 2.62, 6.554], [10.136, 1.412, 7.005], [0.246, 0.346, 13.028], [1.581, 9.617, 10.426], [8.237, 4.099, 6.302], [4.528, 6.225, 8.676], [1.464, 10.228, 15.569], [8.641, 9.618, 8.162], [7.549, 8.554, 5.311], [6.635, 8.552, 13.667], [3.675, 2.601, 11.719], [0.167, 6.698, 8.696], [8.772, 8.165, 7.46], [3.753, 8.69, 9.137], [2.838, 9.971, 9.565], [9.89, 0.076, 7.884], [9.77, 1.26, 10.346], [5.161, 8.187, 14.121], [0.75, 8.021, 7.9], [9.779, 7.018, 11.656], [5.854, 8.628, 17.786], [2.434, 0.303, 8.196], [7.409, 8.352, 10.717], [8.23, 7.048, 11.186], [2.524, 3.424, 10.956], [3.269, 4.52, 10.065], [5.025, 7.752, 8.721], [9.002, 6.321, 5.492], [5.985, 1.882, 10.424], [10.246, 2.674, 8.034], [10.482, 1.647, 13.886], [6.013, 2.256, 8.867], [7.318, 3.514, 18.465], [3.163, 4.462, 7.273], [10.445, 2.505, 9.688], [1.592, 4.128, 12.152], [6.856, 8.993, 12.09], [3.552, 1.296, 5.952], [1.809, 5.321, 6.971], [5.289, 0.918, 12.738], [9.44, 5.14, 6.52], [1.423, 5.681, 8.524], [2.34, 0.419, 6.586], [10.424, 4.136, 12.023], [8.935, 7.883, 5.852], [7.305, 10.165, 7.438], [10.284, 8.289, 12.469], [7.213, 8.755, 16.913], [4.047, 4.688, 8.665], [1.264, 8.144, 6.351], [5.156, 1.198, 7.97], [0.493, 4.634, 6.25], [6.207, 7.918, 9.777], [4.701, 1.39, 11.323], [1.574, 2.536, 10.011], [9.471, 5.82, 7.998], [0.996, 1.225, 6.181], [10.416, 8.448, 5.447], [9.972, 5.621, 12.535], [2.024, 6.709, 6.104], [6.22, 2.295, 5.842], [6.49, 9.203, 6.389], [7.465, 2.416, 8.158], [5.609, 8.139, 7.245], [0.06, 6.959, 10.251], [2.268, 9.375, 6.064], [9.964, 3.886, 10.502], [5.518, 10.246, 5.655], [4.482, 5.107, 23.639], [7.684, 5.478, 16.638], [6.966, 10.356, 21.872], [8.441, 3.356, 23.259], [10.453, 6.757, 19.359], [8.694, 5.54, 19.481], [0.449, 1.747, 20.01], [1.716, 3.353, 21.873], [4.484, 8.605, 23.636], [6.964, 3.357, 21.876], [9.689, 3.365, 21.671], [4.484, 1.606, 23.636], [4.479, 7.9, 17.217], [5.852, 5.107, 22.166], [4.442, 10.358, 21.679], [5.822, 5.017, 20.13], [1.831, 7.678, 15.424], [1.717, 6.853, 21.875], [2.042, 1.601, 23.686], [9.736, 1.608, 23.625], [3.801, 2.732, 15.156], [0.603, 5.104, 22.158], [10.228, 4.693, 15.471], [7.296, 8.608, 23.687], [2.041, 5.101, 23.688], [9.921, 10.135, 17.633], [0.153, 8.689, 20.0], [5.502, 1.618, 20.076], [2.603, 1.164, 16.245], [0.606, 8.602, 22.156], [4.438, 6.858, 21.681], [9.994, 7.267, 17.517], [6.16, 7.54, 18.999], [1.345, 2.161, 14.657], [8.499, 10.14, 16.062], [10.036, 3.257, 18.058], [9.895, 0.125, 19.545], [0.607, 1.602, 22.155], [7.297, 1.605, 23.686], [8.339, 1.338, 19.569], [5.528, 10.113, 18.407], [3.864, 0.075, 19.502], [4.664, 3.449, 19.449], [2.042, 8.604, 23.687], [0.533, 4.876, 20.01], [6.966, 6.856, 21.877], [1.719, 10.354, 21.87], [1.589, 3.338, 19.01], [6.578, 3.356, 15.209], [3.064, 4.743, 19.394], [9.735, 5.109, 23.632], [8.956, 3.384, 19.666], [9.737, 8.605, 23.627], [8.442, 6.854, 23.26], [4.437, 3.362, 21.681], [9.689, 6.857, 21.671], [7.295, 5.106, 23.689], [3.187, 3.352, 23.265], [8.443, 10.355, 23.257], [5.854, 1.606, 22.165], [9.692, 10.357, 21.671], [3.189, 10.352, 23.262], [1.879, 7.133, 18.411], [4.976, 4.038, 16.185], [4.26, 0.179, 15.767], [6.949, 5.694, 18.534], [3.188, 6.852, 23.265], [5.855, 8.607, 22.164], [1.088, 8.726, 16.934], [3.033, 2.06, 19.585], [2.425, 10.399, 17.977], [3.766, 6.836, 19.005], [4.917, 2.579, 17.607], [0.741, 9.157, 13.973], [5.01, 5.263, 17.814], [7.207, 9.923, 14.459], [6.61, 1.406, 18.464], [2.026, 3.093, 17.087], [1.886, 4.253, 14.996], [9.944, 2.993, 13.08], [3.85, 7.463, 15.335], [10.444, 10.163, 11.174], [3.901, 0.337, 10.455], [9.878, 8.762, 15.396], [9.373, 1.386, 15.071], [7.685, 7.35, 14.085], [3.674, 8.632, 19.837], [7.412, 1.225, 16.694], [8.544, 3.262, 16.29], [3.654, 5.399, 15.357], [9.115, 6.688, 15.434], [5.676, 1.175, 14.743]]}, "structure_after_r2SCAN": {"cell_angstrom": [10.5, 10.5, 29.0], "elements": "O Si O O Si Si O O O O O Si O Si O Si O O Si O O O O Si Si O Si O Si O Si O O O Si Si O O Si O O O Si O Si O Si Si Si O O O Si Si O O O Si O O O O O O O Si O O O O O O O O O Hf Hf O O O O O O O O Hf O O O O O O O Hf O O O O O O Hf Hf O O O O Hf O Hf Hf O O O Hf Hf O O O O Hf O O O Hf O Hf O O O Hf Hf Hf O Hf O Hf O Hf Hf Hf Hf O O Hf O Mg O O Mg O Ce O Mg Mg O O O O O O Ce O Ce Ce", "tags": "10000011001001100010110110111100101010111001000100110000111000100000101021221112222212211222121221111221111112211112122111212222222222111122111111111111111111111111", "positions_angstrom": [[8.448, 9.346, 9.794], [5.124, 1.172, 6.332], [5.323, 3.706, 8.67], [8.865, 1.651, 6.035], [7.66, 2.62, 6.554], [10.136, 1.412, 7.005], [0.267, 0.518, 12.938], [1.547, 9.602, 10.422], [8.237, 4.099, 6.302], [4.528, 6.225, 8.676], [1.565, 10.507, 15.426], [8.641, 9.618, 8.162], [7.549, 8.554, 5.311], [6.621, 8.852, 13.6], [3.639, 2.61, 11.71], [0.167, 6.698, 8.696], [8.772, 8.165, 7.46], [3.753, 8.69, 9.137], [2.81, 9.953, 9.554], [9.89, 0.076, 7.884], [9.683, 1.351, 10.349], [5.152, 8.493, 14.056], [0.75, 8.021, 7.9], [9.779, 7.116, 11.643], [5.812, 9.025, 17.634], [2.434, 0.303, 8.196], [7.398, 8.425, 10.699], [8.215, 7.148, 11.25], [2.503, 3.435, 10.928], [3.256, 4.526, 10.056], [5.025, 7.752, 8.721], [9.002, 6.321, 5.492], [5.954, 1.877, 10.427], [10.246, 2.674, 8.034], [10.497, 1.826, 13.782], [6.013, 2.256, 8.867], [7.319, 3.919, 18.292], [3.163, 4.462, 7.273], [10.405, 2.554, 9.672], [1.572, 4.2, 12.096], [6.854, 9.182, 12.011], [3.552, 1.296, 5.952], [1.809, 5.321, 6.971], [5.219, 0.917, 12.725], [9.44, 5.14, 6.52], [1.423, 5.681, 8.524], [2.34, 0.419, 6.586], [10.406, 4.245, 11.937], [8.935, 7.883, 5.852], [7.305, 10.165, 7.438], [10.296, 8.337, 12.522], [7.193, 9.131, 16.807], [4.047, 4.688, 8.665], [1.264, 8.144, 6.351], [5.156, 1.198, 7.97], [0.493, 4.634, 6.25], [6.205, 7.92, 9.788], [4.655, 1.392, 11.298], [1.528, 2.535, 10.034], [9.471, 5.82, 7.998], [0.996, 1.225, 6.181], [10.416, 8.448, 5.447], [9.988, 5.714, 12.504], [2.024, 6.709, 6.104], [6.22, 2.295, 5.842], [6.49, 9.203, 6.389], [7.465, 2.416, 8.158], [5.609, 8.139, 7.245], [0.037, 7.014, 10.241], [2.268, 9.375, 6.064], [9.958, 3.986, 10.424], [5.518, 10.246, 5.655], [4.493, 5.532, 23.44], [7.856, 5.801, 16.451], [6.978, 10.78, 21.672], [8.453, 3.781, 23.059], [10.455, 7.162, 19.19], [8.688, 5.939, 19.312], [0.459, 2.188, 19.808], [1.728, 3.778, 21.674], [4.496, 9.03, 23.437], [6.975, 3.782, 21.677], [9.7, 3.789, 21.472], [4.496, 2.03, 23.437], [4.436, 8.305, 17.061], [5.863, 5.532, 21.967], [4.453, 10.783, 21.48], [5.817, 5.454, 19.914], [1.768, 7.958, 15.286], [1.728, 7.277, 21.676], [2.053, 2.026, 23.487], [9.748, 2.033, 23.426], [3.817, 3.05, 14.961], [0.614, 5.528, 21.959], [10.297, 4.972, 15.289], [7.307, 9.032, 23.488], [2.052, 5.525, 23.489], [9.956, 10.484, 17.473], [0.159, 9.099, 19.812], [5.524, 2.037, 19.886], [2.642, 1.487, 16.101], [0.618, 9.027, 21.956], [4.449, 7.283, 21.481], [10.002, 7.623, 17.344], [6.108, 7.914, 18.834], [1.369, 2.393, 14.502], [8.513, 10.451, 15.944], [10.042, 3.663, 17.852], [9.93, 0.546, 19.36], [0.618, 2.027, 21.956], [7.308, 2.03, 23.487], [8.371, 1.744, 19.351], [5.518, 10.508, 18.269], [3.865, 0.485, 19.351], [4.697, 3.852, 19.255], [2.053, 9.029, 23.487], [0.543, 5.272, 19.804], [6.977, 7.28, 21.677], [1.73, 10.778, 21.67], [1.619, 3.752, 18.801], [6.598, 3.719, 15.035], [3.096, 5.155, 19.151], [9.746, 5.533, 23.433], [8.983, 3.808, 19.478], [9.748, 9.029, 23.428], [8.454, 7.279, 23.06], [4.448, 3.786, 21.482], [9.701, 7.282, 21.471], [7.306, 5.53, 23.49], [3.198, 3.777, 23.066], [8.454, 10.779, 23.057], [5.865, 2.03, 21.965], [9.704, 10.781, 21.471], [3.2, 10.777, 23.063], [1.893, 7.547, 18.276], [4.976, 4.386, 15.978], [4.329, 0.546, 15.715], [6.977, 6.086, 18.296], [3.2, 7.277, 23.066], [5.866, 9.031, 21.965], [1.108, 9.074, 16.821], [3.049, 2.488, 19.399], [2.398, 10.818, 17.857], [3.808, 7.238, 18.871], [4.923, 2.958, 17.407], [0.845, 9.365, 13.868], [5.074, 5.668, 17.544], [7.222, 10.239, 14.335], [6.626, 1.794, 18.28], [2.053, 3.478, 16.871], [1.902, 4.497, 14.759], [9.882, 3.136, 12.994], [3.8, 7.768, 15.2], [10.424, 10.269, 11.106], [3.849, 0.334, 10.462], [9.888, 9.118, 15.258], [9.412, 1.641, 14.993], [7.668, 7.662, 14.073], [3.664, 9.047, 19.672], [7.422, 1.591, 16.513], [8.57, 3.606, 16.115], [3.612, 5.708, 15.149], [9.274, 7.013, 15.192], [5.73, 1.496, 14.621]]}, "run_times": ["melt and quench of 2 cells with the learned potential PET-MAD, 64 runs (164 atoms): 2,116 to 5,305 s each on 4 vCPUs (AMD EPYC, Intel Xeon).", "r²SCAN relaxation, 128 runs (164 atoms): 418 to 20,547 s each on 16 vCPUs (AMD EPYC, Intel Xeon).", "HSE06 single point, 4 runs (164 atoms): 503 to 865 s each on 16 vCPUs (AMD EPYC, Intel Xeon)."]}